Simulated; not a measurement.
{"formula": "CsDy2Cu3S5", "space_group": "Cmcm", "property": "large polarons", "method": {"name": "r²SCAN, by Fröhlich's model and Feynman's solution of it, from the band masses, the Born charges and the vibrations at Γ", "program": "our DFT code", "known_error": "In our tests on six simple semiconductors and halides, the electrons' coupling lay within 20% of the value that follows from measurements in five (listed by Devreese, arXiv:cond-mat/0004497) and was half of it in CuCl (whose measured phonon we took from memory), and holes, edges of d or f bands and compounds of Pb, Bi or Po weren't tested; none of those tests used our PAW files with 4f in the core."}, "notes": ["With 4f held in the core, the band edges are those of the other electrons, and the real crystal may have a 4f level between them.", "Masses are in electron masses, at the polar phonons' energy from each band edge, and α is the Fröhlich coupling. The model leaves out short-range forces, which can trap a carrier whatever its α.", "Here k is in the reciprocal vectors of the cell that is given.", "The remaining notes are on the crystal's structure and ground state.", "Dy is calculated as trivalent, with its 4f electrons held in the core, so their moment and levels are left out. Its PAW file is pslibrary's, regenerated with an added f projector that was set by agreement with VASP.", "r²SCAN puts Cu's and Ag's filled d levels too high, so such a compound's gap is typically 0.6 to 1.1 eV too narrow, and can close."], "caution": "Some of these results are doubtful; see the notes after them.", "structure": {"cell": {"a": 3.949, "b": 14.008, "c": 16.821}, "sites": [["Cs", "4c", 0, 0.0629, 0.25], ["Dy", "8f", 0, 0.1926, 0.5917], ["Cu", "4c", 0, 0.3421, 0.25], ["Cu", "8f", 0, 0.4168, 0.5356], ["S", "4c", 0, 0.7698, 0.25], ["S", "8f", 0, 0.1683, 0.0679], ["S", "8f", 0, 0.4379, 0.1076]], "relaxed_in": "r²SCAN", "starting_structure": "a measured one from the Crystallography Open Database"}, "values": {"electron_frohlich_coupling": null, "electron_polaron_binding_meV": null, "electron_polaron_mass_m_e": null, "hole_frohlich_coupling": null, "hole_polaron_binding_meV": null, "hole_polaron_mass_m_e": null, "mean_longitudinal_polar_phonon_meV": null}, "ground_state": {"method": "r²SCAN", "program": "our DFT code", "energy_above_hull_meV_per_atom": 0, "magnetic_order_without_4f_moments": "none"}, "notes_on_the_results": {"notes": ["A vibration at Γ is imaginary, at 64i cm⁻¹, so the crystal would distort. That vibration's kinetic energy is 84% Cu.", "ε∞ is 7.03. What follows is for the undistorted crystal, and leaves out any vibration that stays imaginary with the long wave's own field. By the others, 1/ε∞ − 1/ε₀, as a mean over directions, is 0.0685. The longitudinal polar modes that screen most lie between 15 and 39 meV. Of all this, only ε∞ counts as a value.", "Electrons, at the zone-boundary point k = (0, 1, 0): the conductivity mass is 0.68, and α uses ⟨√m⟩² = 0.90. Summed over the polar modes, α is 1.41, and with a mean phonon of 30 meV the length √(ħ/2mω) is 12.0 Å. The polaron is bound by 42.7 meV, and its mass is 0.97. With the band's anisotropy, the coupling is taken to add to the polaron's mass as α = 1.90 would in a round band. By direction and band, the masses run from about 0.29 to 2.2 or more, so one mass stands for them only roughly. Another valley at a point near k = (0.4, 0.99, 0), 0.10 eV further from the gap, is left out. None of these numbers for the electrons counts as a value, since the crystal would distort.", "Holes, at the zone-boundary point k = (0, 1, 0): the conductivity mass is 1.4, and α uses ⟨√m⟩² = 1.7. Summed over the polar modes, α is 1.91, and with a mean phonon of 30 meV the length √(ħ/2mω) is 8.8 Å. The polaron is bound by 57.8 meV, and its mass is 2.2. With the band's anisotropy, the coupling is taken to add to the polaron's mass as α = 2.34 would in a round band. By direction and band, the masses run from about 0.68 to 3.7 or more, so one mass stands for them only roughly. None of these numbers for the holes counts as a value, since the crystal would distort, and since in r²SCAN another valley at a point near k = (0.05, 0, 0), or a flat stretch of the band, lies within 0.05 eV of their edge, and the model leaves that out."]}, "run_times": {"this_property": ["Our DFT code, r²SCAN DFPT Γ-point phonons, permittivity and Born charges with their ground state (22 atoms, 48 k-points, 336-point k-mesh for the field's response in a reduced basis): 34 min on 16 vCPUs (AMD EPYC).", "Our DFT code, r²SCAN single point with band energies (22 atoms, 24 k-points, bands at 56 k-points): 14 s on 16 vCPUs (AMD EPYC).", "Our DFT code, r²SCAN single point with band energies, 5 runs (22 atoms, 24 k-points, bands at 14 k-points): 42 to 51 s each on 4 vCPUs (Intel Xeon), summing to 3.9 min.", "Together these used 9.5 vCPU-hours."]}}